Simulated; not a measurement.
{"formula": "Na2CeMnCl8", "space_group": "P2/m", "property": "effective masses", "method": {"name": "r²SCAN+U+rVV10 without spin–orbit coupling or phonons, as the bare bands' conductivity masses, averaged over each edge's carriers at 300 K", "program": "The DFT code and BoltzTraP2 26.3.1", "known_error": "We have no test on magnets or on bands as narrow as its electrons', whose masses depend strongly on the functional and the U, and whose real carriers often hop as small polarons."}, "notes": ["A carrier's mass is the harmonic mean over directions.", "The distance to the next band is the least at one k-point, among the states within 0.1 eV of the edge.", "A density-of-states mass is that of one band with both spins which would hold as many carriers.", "The moments are held in their order, which a real crystal may have lost at 300 K. Another order, even of nearly the same energy, can halve or double a heavy mass.", "Values are capped at 50 mₑ. A heavier mass is only rough, and the interpolation's noise can make it far too light.", "These masses can depend strongly on the U, and with the same U two codes differed by a quarter in one of our tests. Real carriers in such a crystal may hop as small polarons, which are left out.", "Coordinates of k are in the reciprocal axes of the conventional cell.", "The remaining notes are on the crystal's structure and ground state.", "In our tests on five chlorides and bromides, the gap in r²SCAN with a U was up to 1.5 eV too narrow.", "r²SCAN+U+rVV10 can choose the wrong magnetic order, or give one to a crystal that really has none."], "caution": "Some of these results are doubtful; see the notes after them.", "structure": {"cell": {"a": 6.083, "b": 7.981, "c": 6.39, "beta": 93.16}, "sites": [["Na", "2i", 0, 0.2682, 0], ["Ce", "1g", 0.5, 0, 0.5], ["Mn", "1h", 0.5, 0.5, 0.5], ["Cl", "2m", 0.2435, 0, 0.1601], ["Cl", "2n", 0.2609, 0.5, 0.1908], ["Cl", "4o", 0.2691, 0.2498, 0.6523]], "relaxed_in": "r²SCAN+U+rVV10 (U = 1.7 eV on Mn)", "starting_structure": "a calculated one from the Alexandria database"}, "values": {"electron_mass_mₑ": "over 50", "electron_masses_by_direction_mₑ": {"at 2° from c": "over 50", "across that direction": "over 50"}, "electron_density_of_states_mass_mₑ": 26, "effective_density_of_conduction_states_at_300_K_per_cm3": 3.3e+21, "conduction_bottom_at": "zone-boundary point k = (0.5, 0, 0)", "distance_to_the_next_conduction_band_of_its_spin_eV": 0.08, "distance_to_the_conduction_bottom_of_the_other_spin_eV": 0.05, "hole_mass_mₑ": 3.0, "hole_masses_by_direction_mₑ": {"along [101]": 1.3, "along b": 4.1, "at 3° from [10−1]": "over 50"}, "hole_density_of_states_mass_mₑ": 3.8, "effective_density_of_valence_states_at_300_K_per_cm3": 1.9e+20, "valence_top_at": "zone-boundary point k = (0.5, 0.5, 0)", "distance_to_the_next_valence_band_of_its_spin_eV": 0.49, "distance_to_the_valence_top_of_the_other_spin_eV": 0.74}, "ground_state": {"method": "r²SCAN+U+rVV10", "program": "dft", "energy_above_hull_meV_per_atom": 37, "magnetic_order": "ferromagnetic", "kind_of_order_is_decided_in_this_method": false}, "notes_on_the_results": {"notes": ["The conduction band comes within 0.02 eV of its bottom at the zone-boundary point k = (0.5, 0.5, 0) too.", "Electrons, whose edge lies at the zone-boundary point k = (0.5, 0, 0): 4200 mₑ at 2° from c and 1400 across that direction, with a harmonic mean of 1800. Their band comes within 0.02 eV of that edge at the zone-boundary point k = (0.5, 0.5, 0), where the gap counts as direct. Their density-of-states mass, that of one band with both spins which would hold as many carriers as all their valleys do, is 25.7 mₑ. At the edge's own wavevector, the next band of its spin lies 0.10 eV higher. Among the states within 0.1 eV of the edge, that vertical distance falls to about 0.08 eV. The other spin's edge lies about 0.05 eV higher.", "Holes, whose edge lies at the zone-boundary point k = (0.5, 0.5, 0): 1.33 mₑ along [101], 4.07 along b and 98 at 3° from [10−1], with a harmonic mean of 2.98. Their density-of-states mass, that of one band with both spins which would hold as many carriers as all their valleys do, is 3.84 mₑ. At the edge's own wavevector, the next band of its spin lies 0.81 eV lower. Among the states within 0.1 eV of the edge, that vertical distance falls to about 0.49 eV. The other spin's edge lies about 0.74 eV lower.", "HSE06 puts the conduction bottom at zone-boundary point k = (0, 0.5, 0), so the electrons' masses may differ from these.", "The gap of these bands, 0.46 eV, is well under HSE06's, 1.50, so their edges may be other states than the real ones, or have other shapes.", "The real crystal may be a metal, without these band edges.", "The conduction band may be cerium's 4f, which r²SCAN misplaces.", "The remaining notes are on the crystal's structure and ground state.", "The magnetic order is undecided, since the lowest states are too close to rank with confidence."]}, "run_times": {"this_property": ["r²SCAN+U+rVV10 single point with band energies, 6 runs (12 atoms, 128 k-points, spin-polarised): from 16 s (bands at 1 k-point) to 2.0 min (bands at 320 k-points) on 16 vCPUs, summing to 7.7 min.", "BoltzTraP2, band interpolation and Boltzmann transport (12 atoms, 15 bands, 574 irreducible k-points): 11 s on 4 vCPUs (AMD EPYC).", "Together these used 2.1 vCPU-hours."]}}